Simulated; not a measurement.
{"formula": "K2C3O5N4", "space_group": "P2_1/c", "property": "relaxed structure and formation energy", "method": {"name": "r²SCAN", "program": "dft", "known_error": "On oxides and halides in our tests, it missed measured formation enthalpies by 0.07 eV per atom and volumes by 1% on average. Its competing phases and elements may have used any of our builds. Put on one zero, their energies agreed within 0.13 meV per atom in nine of ten, but about one magnetic run in fifty ended in another state."}, "notes": ["The hull is built from a list of measured and predicted phases of these elements, in the same method. Most of those were relaxed by a learned potential and then loosely by DFT, which in a few left the potential's cell as it was.", "A label such as K1 counts that element's sites, in the structure's order.", "The formation energy is relative to bcc K, graphite, O₂ molecules and N₂ molecules.", "Our list of phases has no other structure of this formula, so none was compared.", "The gap in r²SCAN is typically 20 to 30% too narrow, by our tests."], "structure": {"cell": {"a": 4.278, "b": 26.117, "c": 6.99, "beta": 107.77}, "sites": [["K", "4e", 0.1266, 0.2058, 0.0202], ["K", "4e", 0.1641, 0.5312, 0.7622], ["C", "4e", 0.0969, 0.1011, 0.4367], ["C", "4e", 0.1955, 0.1519, 0.5133], ["C", "4e", 0.2085, 0.6144, 0.2134], ["O", "4e", 0.2304, 0.0586, 0.489], ["O", "4e", 0.3053, 0.0987, 0.0456], ["O", "4e", 0.3169, 0.6334, 0.7544], ["O", "4e", 0.364, 0.535, 0.3339], ["O", "4e", 0.4891, 0.2108, 0.7363], ["N", "4e", 0.0244, 0.6884, 0.0836], ["N", "4e", 0.2657, 0.6659, 0.2206], ["N", "4e", 0.4307, 0.5819, 0.3392], ["N", "4e", 0.4651, 0.1656, 0.6695]], "relaxed_in": "r²SCAN", "before_relaxation": {"source": "a measured one from the Crystallography Open Database", "space_group": "P2_1/c", "cell": {"a": 4.252, "b": 26.187, "c": 7.066, "beta": 108.11}, "sites": [["K", "4e", 0.1296, 0.2065, 0.0128], ["K", "4e", 0.1614, 0.5314, 0.765], ["C", "4e", 0.0971, 0.1014, 0.4314], ["C", "4e", 0.1971, 0.1519, 0.5064], ["C", "4e", 0.2054, 0.6148, 0.2205], ["O", "4e", 0.2301, 0.0587, 0.4858], ["O", "4e", 0.3062, 0.0993, 0.0363], ["O", "4e", 0.3149, 0.6335, 0.7582], ["O", "4e", 0.3658, 0.5356, 0.3419], ["O", "4e", 0.496, 0.2111, 0.7257], ["N", "4e", 0.0214, 0.6888, 0.0922], ["N", "4e", 0.2649, 0.6662, 0.2297], ["N", "4e", 0.4297, 0.5824, 0.3472], ["N", "4e", 0.4685, 0.1656, 0.6621]]}}, "values": {"formation_energy_eV_per_atom": -0.531, "energy_above_hull_meV_per_atom": 609, "cohesive_energy_eV_per_atom": 4.67, "band_gap_eV": 1.97, "gap_is_direct": true, "least_direct_gap_eV": 1.97, "density_g_per_cm3": 2.24, "volume_Å3_per_atom": 13.28, "magnetic_order": "none", "dimensions_of_bonding": 3, "is_polar": false, "nearest_neighbours_Å": {"C–O": 1.25, "O–N": 1.25, "N–N": 1.31, "C–N": 1.36, "K–O": 2.74}, "neighbours": {"K1": "5 O at 2.83 to 2.94 Å and 4 N at 2.87 to 3.06 Å [2 more N at 3.30 to 3.37 Å]", "K2": "8 O at 2.74 to 3.36 Å [3 more O at 3.80 to 3.84 Å]", "C1": "1 O at 1.25 Å and 2 C at 1.44 and 1.45 Å", "C2 and C3": "2 N at 1.36 to 1.38 Å and 1 C at 1.44 to 1.45 Å", "O1": "1 C at 1.25 Å and 3 K (1 at 2.74, 1 at 2.79 and 1 at 2.86 Å)", "O2 and O3": "1 N at 1.25 Å and 2 K at 2.75 to 3.02 Å", "O4": "1 N at 1.25 Å and 3 K (1 at 2.76, 1 at 2.89 and 1 at 3.36 Å)", "O5": "1 N at 1.26 Å and 3 K (1 at 2.83, 1 at 2.84 and 1 at 2.87 Å)", "N1 and N2": "1 N at 1.31 Å, 1 C at 1.36 Å (N–N–C 109°) and 2 K at 2.87 to 3.06 Å", "N3 and N4": "2 O at 1.25 to 1.26 Å and 1 C at 1.37 to 1.38 Å"}, "shortest_distances_of_other_pairs_Å": {"K–C": 3.23, "K–K": 3.86}, "lowest_mixture_of_other_formulas": [{"formula": "K2C2O5", "space_group": "P2_1", "share_of_atoms": 0.643, "formation_energy_eV_per_atom": -1.768, "structure_is_from": "our own calculations"}, {"formula": "N2", "space_group": "Pa-3", "share_of_atoms": 0.286, "formation_energy_eV_per_atom": -0.016, "structure_is_from": "the Materials Project"}, {"formula": "C", "share_of_atoms": 0.071}], "energy_above_that_mixture_meV_per_atom": 609}, "measured": ["Measured at an unlisted temperature: a = 4.252 Å, b = 26.187 Å, c = 7.066 Å and β = 108.11° (Zhang et al., ACS Applied Energy Materials, 2019; COD 4514429). The relaxed volume is 0.6% smaller. In the measured cell, the relaxed fractional coordinates put every atom within 0.09 Å of its measured place.", "Measured: volume 13.35 Å³/atom (296 K, diffraction)."], "notes_on_the_results": {"notes": ["DFT reaches this structure both by itself and after a learned potential has taken the relaxation's first steps. No distortion of lower symmetry was looked for, except any that an order of spins or orbitals brings, so the crystal may be unstable against one.", "The relaxed crystal is itself among the listed phases, and the Materials Project or the COD lists a sample in its space group.", "No moments survive from a start with parallel spins.", "The band gap is direct, at a point near k = (0.49, 0, −0.42). Here k is in the reciprocal axes of the conventional cell."]}, "run_times": {"relaxation_and_ground_state": ["The learned potential PET-MAD, first guess at the structure, which DFT may not use (56 atoms): 30 s on 4 vCPUs (AMD EPYC).", "r²SCAN single point, 3 runs (56 atoms): from 21 s (21 k-points, spin-polarised) to 26 s (48 k-points) on 16 vCPUs (AMD EPYC), summing to 70 s.", "r²SCAN relaxation, 2 runs (56 atoms): 17 s (15 k-points, 6 steps) and 29 s (21 k-points, 10 steps) on 16 vCPUs (AMD EPYC).", "r²SCAN single point with band energies, 3 runs (56 atoms, 21 k-points): from 24 s (bands at 25 k-points) to 42 s (bands at 77 k-points) on 16 vCPUs (AMD EPYC), summing to 93 s.", "Together these used 58 vCPU-minutes."]}}